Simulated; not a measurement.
{"material": "amorphous SiO₂/largely crystalline HfO₂ with an oxide layer of 75% Ca and 25% W", "family": "dipole layers between amorphous silica and largely crystalline hafnia", "design": {"dopant": "W", "codopant": "Ca", "share": 75}, "added_cations_1e14_per_cm2": {"Ca": 5.44, "W": 1.81}, "method": "Learned potentials made this structure. NEP89 quenched the two films, and PET-MAD relaxed them, and then, with every mass set to 25 u, melted the middle of the stack at 5000 K, held it at 3200 K for 4.5 ps, cooled it to 1400 K in 9 ps and then to 100 K, and relaxed it. r²SCAN at 500 eV (PAW, Γ point, dipole correction) then relaxed it for up to 12 steps, towards 0.12 eV/Å. Atoms tagged 0 stayed where the potentials put them, and those tagged 2 moved as one body. The undoped stacks' and crystalline oxides' values were calculated beforehand in the DFT code, with the same PAW files. A threshold shift is the vacuum step of a blank, which is the same stack with a layer of HfO₂, less this stack's.", "check_against_measurements": "This method missed its check: for six elements, differences between mean shifts were 0.32 V off, where 0.25 was allowed and predicting no change gives 0.44. That supports a large change's direction, and not its size. The other quantities are unchecked. No measured shift was compared for Ca. No measured shift was compared for W.", "limits": "There is no silicon channel, gate metal or fixed charge, and the layer was put at the interface by hand. The potentials have no explicit long-range electrostatics. PET-MAD's energies favour large dipoles more than r²SCAN's do, so it probably exaggerates differences between layers. The slab's free faces can set its gap. The melt's height is fixed by an assumed volume for each oxide, which the added thickness mostly repeats.", "note": "This is one small glass. Its step scatters from glass to glass by 0.6 to 1.2 V, depending on the layer, so only the mean of many is a prediction. A state's shares are as the DFT code divides it among the atoms, and another division would give other shares.", "zero_of_the_shifts": "The blank only adds HfO₂ to HfO₂, which should shift nothing, yet its vacuum step lies 0.26 ± 0.05 V from that of the stack with no layer, for an unknown cause. So the zero of these shifts is unsure by about that much, and those from the blank were mostly more negative than the measured ones.", "threshold_shift_of_all_cells_V": {"mean": -0.67, "standard_error": 0.084, "cells": 128, "mean_from_the_stack_with_no_layer": -0.406}, "r2SCAN": {"vacuum_step_hafnia_less_silica_eV": -1.283, "slab_gap_eV": 3.197, "highest_filled_state_shares": {"O": 0.94, "Si": 0.0, "Hf": 0.04, "Ca": 0.02, "W": 0.0}, "lowest_empty_state_shares": {"O": 0.41, "Si": 0.0, "Hf": 0.07, "Ca": 0.01, "W": 0.51}, "threshold_shift_V": -0.217, "largest_force_left_eV_per_angstrom": 0.112, "dopants": {"Ca": {"effective_coordination_number": 5.12, "oxygen_bond_angstrom": 2.377, "share_of_its_oxygens_on_Si": 0.71, "share_of_its_oxygens_on_Hf": 0.19}, "W": {"effective_coordination_number": 4.3, "oxygen_bond_angstrom": 1.829, "share_of_its_oxygens_on_Si": 0.2, "share_of_its_oxygens_on_Hf": 0.4}}, "Si_O_Si_bridges": 39, "oxygens_on_one_Si": 17, "O_O_bonds": 0}, "structure_from_the_learned_potentials": {"cell_angstrom": [10.5, 10.5, 29.0], "elements": "O Si O O O O Si O O O Si O O O Si O O Si O Si O Si O O O Si O Si Si O Si Si O O O O Si O O O O O Si O O O O O Si Si Si Si O O O O O O O O Si O O Si Si Si O O Si O Si O O Hf O Hf Hf Hf Hf O Hf O Hf Hf O O Hf O Hf O Hf O Hf O O Hf O O O Hf O Hf O O O O O O O O O O Hf O O O O O O O O O O O Hf Hf Hf O Hf O O Hf O O O O Hf O Hf O Hf O O O Ca O O Ca O O W O Ca W O O Ca O O Ca O Ca O O", "tags": "01010000100110100100010101110100001000111101111011010101101111101001001111221122122112121211222211111221222112212122211112221221111212111222212111111111111111111111", "positions_angstrom": [[2.121, 7.28, 5.156], [6.816, 8.484, 9.776], [10.264, 1.556, 7.891], [5.872, 8.777, 15.063], [2.691, 8.242, 7.646], [8.355, 8.876, 6.711], [4.831, 10.38, 6.04], [0.05, 10.174, 5.931], [6.7, 9.932, 10.481], [6.27, 8.581, 8.279], [0.687, 0.964, 6.668], [9.797, 10.085, 13.882], [1.387, 2.69, 9.936], [10.127, 7.461, 5.528], [9.418, 9.606, 12.462], [0.096, 8.623, 7.943], [5.405, 4.219, 6.306], [5.937, 5.579, 10.016], [1.073, 3.748, 7.496], [0.381, 2.865, 8.651], [3.674, 9.359, 5.462], [8.237, 3.466, 10.25], [3.021, 3.514, 5.633], [10.387, 8.439, 11.554], [0.8, 4.905, 5.172], [4.295, 4.42, 12.543], [4.996, 3.267, 13.404], [5.919, 9.782, 16.329], [0.868, 6.426, 5.74], [9.203, 5.986, 11.486], [1.425, 3.586, 5.921], [3.498, 0.993, 8.263], [4.831, 1.484, 5.566], [4.603, 10.494, 7.632], [9.105, 0.243, 11.35], [6.742, 6.724, 6.549], [9.913, 8.779, 6.481], [4.023, 2.496, 7.865], [3.589, 0.792, 9.848], [2.356, 1.424, 12.032], [8.335, 3.706, 17.627], [8.392, 8.006, 9.837], [6.857, 8.356, 6.793], [1.398, 7.248, 9.813], [8.26, 8.398, 12.468], [9.553, 3.559, 9.314], [7.294, 4.718, 9.833], [1.055, 6.288, 7.359], [1.52, 8.098, 11.187], [8.966, 7.505, 11.248], [1.317, 7.613, 8.249], [9.661, 3.037, 16.914], [0.813, 2.128, 5.518], [7.061, 1.015, 12.658], [2.126, 0.716, 7.41], [6.148, 1.43, 18.358], [5.537, 9.358, 17.918], [6.137, 9.443, 5.797], [7.532, 1.983, 10.134], [4.17, 10.072, 12.314], [3.118, 0.191, 11.285], [0.525, 3.285, 12.541], [2.172, 7.323, 12.382], [5.452, 5.758, 6.92], [7.495, 0.708, 11.162], [3.242, 7.932, 6.128], [4.287, 6.706, 6.313], [6.079, 7.18, 10.47], [4.372, 2.923, 6.322], [5.309, 5.519, 8.526], [1.697, 2.842, 11.561], [10.061, 2.785, 15.445], [4.262, 2.056, 19.824], [7.557, 5.689, 18.114], [2.547, 3.376, 21.822], [4.297, 4.79, 22.308], [4.305, 5.694, 18.724], [9.531, 3.272, 19.673], [4.297, 10.037, 22.322], [6.051, 5.902, 22.028], [5.956, 8.315, 19.686], [9.546, 3.372, 21.826], [0.797, 4.788, 22.308], [2.616, 8.387, 19.812], [4.277, 9.817, 20.115], [2.547, 0.65, 22.026], [9.462, 8.036, 19.764], [4.296, 8.663, 23.794], [0.818, 0.393, 18.475], [7.793, 3.415, 23.781], [4.281, 0.582, 18.363], [2.939, 8.33, 15.212], [9.548, 2.121, 23.41], [2.546, 8.624, 21.838], [4.294, 3.418, 23.779], [0.798, 10.036, 22.322], [7.498, 10.177, 16.555], [7.492, 6.167, 16.228], [9.59, 9.55, 18.496], [0.959, 5.749, 18.35], [5.791, 4.343, 18.128], [7.799, 4.788, 22.312], [0.797, 6.222, 23.839], [2.747, 7.08, 18.022], [4.298, 0.979, 23.839], [6.044, 3.378, 21.824], [6.045, 8.625, 21.839], [0.788, 4.575, 20.173], [7.794, 4.486, 20.119], [0.798, 0.978, 23.84], [0.8, 3.416, 23.779], [7.652, 7.194, 19.795], [2.547, 7.369, 23.418], [4.335, 4.484, 20.272], [7.803, 6.222, 23.842], [9.547, 0.645, 22.031], [6.049, 0.65, 22.028], [1.058, 9.836, 20.18], [7.08, 6.112, 13.372], [9.639, 1.568, 17.807], [9.508, 6.347, 18.441], [9.548, 5.9, 22.024], [9.545, 8.621, 21.837], [4.297, 6.223, 23.838], [6.144, 3.031, 19.686], [7.796, 10.035, 22.324], [6.048, 2.126, 23.409], [9.821, 5.779, 14.043], [2.46, 3.058, 19.661], [8.015, 1.946, 19.898], [2.477, 1.576, 18.12], [2.548, 2.126, 23.408], [5.83, 6.867, 18.188], [2.546, 5.902, 22.023], [4.026, 5.623, 13.62], [0.675, 1.971, 19.868], [7.946, 0.424, 18.459], [7.798, 0.977, 23.844], [9.549, 7.368, 23.418], [0.797, 8.663, 23.794], [6.049, 7.371, 23.419], [4.248, 7.194, 20.156], [7.792, 8.662, 23.795], [0.898, 7.257, 19.799], [5.993, 4.826, 15.07], [0.226, 3.873, 17.846], [2.625, 9.536, 18.084], [1.489, 5.35, 13.363], [8.486, 3.602, 11.856], [0.826, 9.756, 16.476], [1.913, 8.355, 16.607], [5.099, 4.924, 11.211], [9.326, 1.922, 13.591], [8.465, 5.018, 13.179], [4.824, 0.494, 16.187], [7.556, 9.739, 20.073], [4.286, 7.946, 13.371], [0.808, 6.925, 16.484], [2.694, 4.514, 18.231], [8.066, 7.977, 15.034], [2.032, 9.566, 10.841], [5.146, 1.071, 13.765], [2.833, 4.012, 11.869], [7.868, 3.776, 14.313]]}, "structure_after_r2SCAN": {"cell_angstrom": [10.5, 10.5, 29.0], "elements": "O Si O O O O Si O O O Si O O O Si O O Si O Si O Si O O O Si O Si Si O Si Si O O O O Si O O O O O Si O O O O O Si Si Si Si O O O O O O O O Si O O Si Si Si O O Si O Si O O Hf O Hf Hf Hf Hf O Hf O Hf Hf O O Hf O Hf O Hf O Hf O O Hf O O O Hf O Hf O O O O O O O O O O Hf O O O O O O O O O O O Hf Hf Hf O Hf O O Hf O O O O Hf O Hf O Hf O O O Ca O O Ca O O W O Ca W O O Ca O O Ca O Ca O O", "tags": "01010000100110100100010101110100001000111101111011010101101111101001001111221122122112121211222211111221222112212122211112221221111212111222212111111111111111111111", "positions_angstrom": [[2.121, 7.28, 5.156], [6.836, 8.356, 9.752], [10.264, 1.556, 7.891], [6.226, 8.423, 14.716], [2.691, 8.242, 7.646], [8.355, 8.876, 6.711], [4.831, 10.38, 6.04], [0.05, 10.174, 5.931], [6.698, 9.774, 10.501], [6.27, 8.581, 8.279], [0.687, 0.964, 6.668], [9.815, 9.817, 13.698], [1.32, 2.835, 9.984], [10.127, 7.461, 5.528], [9.42, 9.388, 12.267], [0.096, 8.623, 7.943], [5.405, 4.219, 6.306], [5.922, 5.488, 10.005], [1.073, 3.748, 7.496], [0.381, 2.865, 8.651], [3.674, 9.359, 5.462], [8.197, 3.311, 10.111], [3.021, 3.514, 5.633], [10.424, 8.263, 11.411], [0.8, 4.905, 5.172], [4.357, 4.356, 12.526], [5.125, 3.198, 13.318], [6.271, 9.429, 15.963], [0.868, 6.426, 5.74], [9.421, 5.762, 11.182], [1.425, 3.586, 5.921], [3.498, 0.993, 8.263], [4.831, 1.484, 5.566], [4.603, 10.494, 7.632], [9.112, 0.072, 11.2], [6.742, 6.724, 6.549], [9.913, 8.779, 6.481], [4.023, 2.496, 7.865], [3.483, 0.861, 9.856], [2.084, 1.449, 12.017], [8.749, 3.365, 17.261], [8.387, 7.81, 9.693], [6.857, 8.356, 6.793], [1.512, 7.205, 9.781], [8.294, 8.152, 12.26], [9.475, 3.522, 9.161], [7.236, 4.581, 9.818], [1.055, 6.288, 7.359], [1.592, 8.061, 11.147], [9.052, 7.268, 11.057], [1.317, 7.613, 8.249], [10.057, 2.659, 16.558], [0.813, 2.128, 5.518], [7.135, 0.914, 12.563], [2.126, 0.716, 7.41], [6.504, 1.097, 17.973], [5.907, 9.0, 17.553], [6.137, 9.443, 5.797], [7.499, 1.816, 9.97], [4.088, 10.177, 12.258], [2.968, 0.266, 11.287], [0.416, 3.555, 12.533], [2.331, 7.337, 12.322], [5.452, 5.758, 6.92], [7.512, 0.588, 11.056], [3.242, 7.932, 6.128], [4.287, 6.706, 6.313], [6.068, 7.091, 10.489], [4.372, 2.923, 6.322], [5.309, 5.519, 8.526], [1.594, 2.963, 11.611], [10.498, 2.346, 15.116], [4.619, 1.698, 19.435], [7.973, 5.361, 17.744], [2.925, 2.991, 21.431], [4.675, 4.405, 21.917], [4.702, 5.328, 18.346], [9.896, 2.885, 19.299], [4.675, 9.652, 21.93], [6.429, 5.517, 21.637], [6.353, 7.943, 19.314], [9.924, 2.987, 21.435], [1.175, 4.402, 21.917], [3.015, 8.01, 19.432], [4.642, 9.444, 19.727], [2.924, 0.265, 21.634], [9.894, 7.672, 19.376], [4.674, 8.278, 23.402], [1.169, 0.011, 18.111], [8.171, 3.029, 23.39], [4.646, 0.223, 17.998], [3.398, 8.179, 14.9], [9.926, 1.736, 23.019], [2.924, 8.239, 21.447], [4.671, 3.033, 23.388], [1.176, 9.65, 21.93], [7.84, 9.858, 16.184], [7.9, 5.921, 15.911], [9.934, 9.203, 18.133], [1.358, 5.362, 17.96], [6.195, 3.999, 17.721], [8.177, 4.403, 21.92], [1.174, 5.837, 23.448], [3.142, 6.724, 17.661], [4.675, 0.594, 23.447], [6.422, 2.992, 21.433], [6.422, 8.24, 21.447], [1.163, 4.19, 19.778], [8.187, 4.127, 19.733], [1.176, 0.592, 23.449], [1.178, 3.031, 23.388], [8.083, 6.841, 19.408], [2.925, 6.984, 23.026], [4.761, 4.113, 19.877], [8.18, 5.836, 23.451], [9.925, 0.26, 21.639], [6.427, 0.265, 21.637], [1.402, 9.421, 19.789], [7.378, 5.703, 12.989], [9.998, 1.206, 17.461], [9.946, 6.049, 17.976], [9.926, 5.515, 21.633], [9.923, 8.236, 21.446], [4.675, 5.838, 23.446], [6.506, 2.688, 19.291], [8.174, 9.65, 21.932], [6.425, 1.74, 23.018], [10.008, 5.937, 13.78], [2.809, 2.672, 19.268], [8.367, 1.585, 19.521], [2.826, 1.196, 17.741], [2.926, 1.741, 23.016], [6.226, 6.512, 17.837], [2.924, 5.517, 21.632], [4.242, 5.598, 13.569], [1.041, 1.566, 19.502], [8.29, 0.07, 18.093], [8.175, 0.591, 23.452], [9.926, 6.983, 23.026], [1.175, 8.278, 23.402], [6.427, 6.986, 23.028], [4.636, 6.819, 19.782], [8.17, 8.277, 23.404], [1.307, 6.854, 19.418], [6.355, 4.674, 14.788], [0.642, 3.478, 17.478], [2.963, 9.169, 17.693], [1.734, 5.51, 13.597], [8.557, 3.319, 11.68], [1.087, 9.218, 16.11], [2.324, 7.963, 16.227], [4.995, 4.827, 11.109], [9.406, 1.662, 13.385], [8.887, 4.776, 12.945], [5.153, 0.134, 15.862], [7.899, 9.392, 19.699], [4.63, 7.859, 13.004], [1.442, 6.37, 15.926], [3.088, 4.142, 17.867], [8.51, 7.746, 14.752], [1.95, 9.584, 10.832], [5.221, 1.012, 13.665], [2.825, 3.97, 12.038], [8.36, 3.618, 14.206]]}, "run_times": ["melt and quench of 2 cells with the learned potential PET-MAD, 64 runs (164 atoms): 2,000 to 4,723 s each on 4 vCPUs (AMD EPYC, Intel Xeon).", "r²SCAN relaxation, 128 runs (164 atoms): 108 to 701 s each on 16 vCPUs (AMD EPYC, Intel Xeon).", "HSE06 single point, 4 runs (164 atoms): 412 to 460 s each on 16 vCPUs (AMD EPYC)."]}